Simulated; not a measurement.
{"formula": "Ba3Pd4Au4", "space_group": "I-43m", "property": "optical response and colour of a metal", "method": {"name": "r²SCAN", "program": "dft", "known_error": "In our tests on 21 metals, its reflectance near 633 nm missed the measured one by 4 percentage points in the median, but by 19 to 28 in copper, TiN and AuAl₂, and in an earlier test by 38 in VN."}, "notes": ["The spectrum is that of independent particles, without local fields or spin–orbit coupling. The free electrons' damping isn't calculated, but taken as 0.1 eV. The transitions between bands are smeared by 0.1 eV, and their lifetimes, which would smooth peaks and dips, are left out.", "A reflectance is a flat surface's at normal incidence, and the colour is that of its mirror reflection in daylight. They and ε are means over polarisations. The film is free-standing and has that mean ε, and the sunlight is AM1.5G. The sphere is far smaller than the wavelength, and a value for a range is a mean over photon energy.", "r²SCAN puts the filled d bands of Au too high, so any transitions from them begin too low, in a true metal by some tenths of an eV."], "caution": "Some of these results are doubtful; see the notes after them.", "values": {"unscreened_plasma_energy_of_free_electrons_eV": null, "lowest_plasmon_eV": null, "interband_onset_eV": 0.45, "reflectance_percent": {"450 nm": 50, "550 nm": 53, "633 nm": 56, "650 nm": 57}, "permittivity_at_633_nm": {"ε1": -3.0, "ε2": 18}, "interband_ε2": {"0.5 eV": 1.6, "0.75 eV": 19, "1 eV": 34, "1.25 eV": 33, "1.5 eV": 28, "2 eV": 18, "3 eV": 8.8, "5 eV": 5.2}, "plasmonic_quality_−ε1/ε2_at_633_nm": 0.16, "colour_CIELAB": {"L*": 78, "a*": 2, "b*": 3, "C*": 3}, "sunlight_absorbed_by_an_opaque_piece_percent": 46, "daylight_through_a_10_nm_film_percent": 28, "absorption_of_a_small_sphere_in_water_um2_per_um3": {"400 to 700 nm": 21, "700 to 1350 nm": 4.0}, "mean_interband_ε2_from_800_to_2500_nm": 25}, "structure": {"cell": {"a": 8.216}, "sites": [["Ba", "6b", 0, 0.5, 0.5], ["Pd", "8c", 0.1187, 0.1187, 0.1187], ["Au", "8c", 0.3019, 0.3019, 0.3019]], "relaxed_in": "r²SCAN", "starting_structure": "a calculated one from the Alexandria database"}, "ground_state": {"method": "r²SCAN", "program": "dft", "energy_above_hull_meV_per_atom": 62, "magnetic_order": "none"}, "notes_on_the_results": {"notes": ["In this method it is a semimetal, whose few free carriers depend on how the Fermi level is smeared. Their plasma energy comes out about 1.5 eV, which is too rough to count as a value, and the plasmon gets none either.", "Up to 8 eV, the mean ε₂ of the transitions between bands has local peaks of 37 at 1.1 eV and 6.1 at 4.6 eV. It first reaches 1 at 0.45 eV.", "Between 0.5 and 5 eV, a small sphere of it in water absorbs with its most prominent peak at 3.92 eV, where its cross-section for each volume is 63 μm² per μm³ and ε is −0.64 + 5.1i. The sphere's plasmon needs ε₁ near −3.5 and a small ε₂."]}, "run_times": {"this_property": ["r²SCAN single point with independent-particle optics (11 atoms, 6×6×6 k-mesh, 202 bands, k·p interpolation between the k-points): 3.8 min on 4 vCPUs (Intel Xeon)."]}}